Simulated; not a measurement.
{"subject": "Diffusion of one Mo adatom on two layers of pseudomorphic Mo on Ru(0001)", "series": ["Adatoms on two layers of pseudomorphic Mo on Ru(0001), in which the adatom changes", "Mo adatoms on Ru(0001), with a pseudomorphic cap beneath them, in which the cap changes"], "substrate": "The cell has Mo₃₂Ru₄₈ and one adatom, in 10.79 × 10.79 Å at 60°, and is 24.0 Å high. It was cut from the hcp crystal (a = 2.697 Å in r²SCAN+rVV10, and r²SCAN+rVV10's c/a of 1.577), with close-packed rows along x, and its lowest 32 atoms are held. The added element's arrangement is a chosen model, begun on the sites that continue the metal's own stacking, and wasn't compared with others, such as mixed, clustered or misfitted ones. The clean slab was relaxed in each semilocal method, also from one random shake, after which it distorted by up to 0.59 Å in r²SCAN+rVV10 (which lowers the cell by 1.24 eV). Each method keeps its own lowest structure, and the others' began from r²SCAN+rVV10's. The lowest site's slab was also relaxed without its adatom. That found nothing lower in r²SCAN+rVV10, PBEsol and RPBE, though in r²SCAN+rVV10, PBEsol and RPBE the whole top layer has moved with the adatom on it, which may depend on the cell's size. No other reconstruction was tried, whatever the real face does.", "method": {"r²SCAN+rVV10": "Plane-wave PAW in the DFT code, with a cutoff of 450 eV (the middle of a smooth one), 3 × 3 k-points centred on Γ, Gaussian smearing of 0.15 eV extrapolated to zero, and a dipole correction. Sites and saddles were run without spin, unless a test of each found a lower magnetic state. Each site and saddle is converged to 0.03 eV/Å on DFT's own forces, and each saddle's DFT curvature along its path is negative or nearly zero, unless a doubt says otherwise. Forces had an SCF tolerance of 1e-6 eV an atom, which is looser than the default. Each energy had the default, and the program's search for lower electronic states.", "PBEsol": "Converged in the same way at its own lattice constant (-0.2%), with a cutoff of 420 eV. Its points began at r²SCAN+rVV10's, and it had no search of its own for other sites or paths.", "RPBE": "Converged in the same way at its own lattice constant (+1.4%), with a cutoff of 420 eV. Its points began at r²SCAN+rVV10's, and it had no search of its own for other sites or paths.", "search": "The learned potential PET-MAD-S v1.6.0 and then PET-OMAD-S v1.0.0, corrected to this case's 633 r²SCAN+rVV10 points, proposed the structures. From 11 unlike places it found 24 sites and traced 63 paths between sites, and 14 exchanges with one surface atom, of which DFT followed the lowest if it came within about 0.6 eV of the hops. Every energy here is DFT's, but which sites a saddle joins, and the stability of each point in other directions, rest on that corrected potential. An exchange that DFT didn't follow can still end far below the adatom's lowest site.", "left_out": "The energies have no zero-point or thermal part, and no spin–orbit coupling. The cell is neutral, and the surface has no defects but those named."}, "known_errors": ["No measurement on a strained, capped, alloyed or partly covered metal was compared. Against 87 measured barriers on flat faces, mostly of metals, r²SCAN+rVV10's median error is 26% (0.08 eV), more often too high than too low, which misses our mark of 20%. Between cases that share an adatom or a substrate and differ by over 0.1 eV, it has the right order in 169 of 186 pairs, with a mean error of 47% of the mean difference. The measurements have errors too, and those of different laboratories sometimes differ severalfold. On the 67 that all three have, the median errors are 25% in r²SCAN+rVV10, 26% in PBEsol and 19% in RPBE.", "Against 26 measured adsorption energies of metal atoms, nearly all on metals, r²SCAN+rVV10's median error is 26% (0.53 eV; always guessing the measured median gives 15%), and it binds too strongly in 21. That misses our mark of 10%.", "A harder search from other starts, begun on another potential, was made for 24 random cases of this sort. It changed none of 31 barriers by over 0.03 eV, and 2 more had a value in only one of the searches. Rearranged structures are only met by chance, and it met one over 0.1 eV below the usual search's lowest in 1 of those cases. In one its lowest site was 1.6 eV (20%) higher.", "In 15 random cases on flat metals, two more layers with a finer k-mesh and more vacuum changed barriers by a mean of 0.01 eV (2% of their mean size) and at most 0.03 eV, and adsorption energies by a mean of 0.04 eV (1% or less of their mean size) and at most 0.14 eV. In 1 case the larger cell gave no barrier. In one more the two cells' lowest sites were unlike structures, 2.8 eV apart.", "In 11 random cases on flat metals, a wider cell changed barriers by a mean of 0.01 eV (3% of their mean size) and at most 0.07 eV, and adsorption energies by a mean of 0.04 eV (1% of their mean size) and at most 0.11 eV. In one more the two cells' lowest sites were unlike structures, 1.1 eV apart."], "meanings": "An adsorption energy is from the clean slab and the free atom, and is negative where the atom binds. A barrier for hopping is the highest saddle on the lowest route that was found from the adatom's lowest site to a copy of it, less that site's energy. A structure counts as rearranged, and not as a site, if an atom of the slab has left its place, or if the adatom lies over 2 Å below where it would touch the slab from above (by covalent radii).", "doubts": ["Some of these results are doubtful; see the notes after them."], "energies_eV": {"adsorption energy": {"r²SCAN+rVV10": -4.558, "PBEsol": -5.615, "RPBE": -4.43}}, "not_found": ["The barrier for hopping in the easiest direction isn't given in r²SCAN+rVV10, PBEsol and RPBE, as r²SCAN+rVV10's lowest route is at its top mostly a shift of the whole reconstructed layer, and not a move of the adatom. That route's top lies 0.43, 0.35 and 0.36 eV above the site."], "agreement_between_methods": ["The adsorption energy spans 1.185 eV among these 3 methods, or 24% of their mean size.", "They agree on the sign of each energy that more than one of them gives."], "sites_and_saddles_in_r²SCAN+rVV10": {"lowest site": {"nearest_neighbours_A": "1 Mo at 2.39, 1 Mo at 2.40, 1 Mo at 2.62", "height_over_the_clean_slab's_outermost_atom_A": 1.77, "most_displaced_atom_of_the_slab": "Mo, by 1.06 Å, with its neighbours 1 Mo at 2.49, 1 Mo at 2.54, 1 Mo at 2.68, 1 Mo at 2.71, 1 Mo at 2.72, 1 Mo at 2.78, 1 Mo at 2.95, 1 Mo at 2.97 Å", "adatom's_Bader_charge_e": -0.01, "adatom's_Hirshfeld_moment_muB": 0.0, "change_in_the_work_function_eV": -0.58, "atoms_around_the_adatom_A": "Mo 0.00 0.00 0.00; Mo -0.42 -1.51 -1.81; Mo 0.76 1.33 -1.85; Mo -1.77 0.90 -1.70; Mo 2.04 -1.05 -1.73; Mo -2.92 -1.82 -1.79; Mo 3.59 0.95 -1.78; Mo -0.68 3.64 -1.83; Mo -0.07 0.12 -4.13"}, "saddle of the hop, whose barrier isn't given": {"energy_over_the_lowest_site_eV": 0.431, "nearest_neighbours_A": "1 Mo at 2.38, 1 Mo at 2.39, 1 Mo at 2.73, 1 Mo at 2.79", "height_over_the_clean_slab's_outermost_atom_A": 1.76, "most_displaced_atom_of_the_slab": "Mo, by 1.21 Å, with its neighbours 1 Mo at 2.46, 1 Mo at 2.64, 1 Mo at 2.66, 1 Mo at 2.73, 1 Mo at 2.77, 1 Mo at 2.80, 1 Mo at 2.81, 1 Mo at 2.89 Å", "adatom's_Bader_charge_e": -0.01, "adatom's_Hirshfeld_moment_muB": 0.0, "change_in_the_work_function_eV": -0.56, "adatom's_rough_share_of_the_motion_along_the_path": 0.0, "atoms_around_the_adatom_A": "Mo 0.00 0.00 0.00; Mo 1.49 -0.02 -1.85; Mo -1.51 -0.05 -1.85; Mo -0.08 2.14 -1.69; Mo -0.09 -2.21 -1.70; Mo 2.84 -2.23 -1.71; Mo 2.63 2.49 -1.79; Mo -2.74 2.50 -1.76; Mo -3.00 -2.16 -1.79; Mo 0.04 -0.16 -4.14"}, "other site 1": {"energy_over_the_lowest_site_eV": 0.0, "nearest_neighbours_A": "1 Mo at 2.39, 1 Mo at 2.40, 1 Mo at 2.62", "height_over_the_clean_slab's_outermost_atom_A": 1.77, "most_displaced_atom_of_the_slab": "Mo, by 1.09 Å, with its neighbours 1 Mo at 2.45, 1 Mo at 2.50, 1 Mo at 2.66, 2 Mo at 2.71, 1 Mo at 2.75, 1 Mo at 2.92 Å", "adatom's_Bader_charge_e": -0.01, "adatom's_Hirshfeld_moment_muB": 0.0, "change_in_the_work_function_eV": -0.58, "atoms_around_the_adatom_A": "Mo 0.00 0.00 0.00; Mo -1.51 0.38 -1.81; Mo 1.53 -0.01 -1.85; Mo -0.10 -1.99 -1.70; Mo 0.11 2.29 -1.73; Mo -3.04 -1.62 -1.79; Mo 2.62 2.63 -1.78; Mo 2.81 -2.41 -1.83; Mo 0.07 -0.12 -4.13"}, "other site 2": {"energy_over_the_lowest_site_eV": 0.0, "place": "0.3 Å from an hcp hollow (above an atom of the second layer)", "nearest_neighbours_A": "1 Mo at 2.39, 1 Mo at 2.40, 1 Mo at 2.61", "height_over_the_clean_slab's_outermost_atom_A": 1.77, "most_displaced_atom_of_the_slab": "Mo, by 0.58 Å", "adatom's_Bader_charge_e": -0.01, "adatom's_Hirshfeld_moment_muB": 0.0, "change_in_the_work_function_eV": -0.58, "atoms_around_the_adatom_A": "Mo 0.00 0.00 0.00; Mo 1.09 1.12 -1.81; Mo -0.77 -1.32 -1.85; Mo -1.66 1.08 -1.70; Mo 1.93 -1.24 -1.73; Mo 0.12 3.44 -1.79; Mo 0.97 -3.58 -1.78; Mo -3.49 -1.23 -1.83; Mo -0.14 0.00 -4.13"}, "other site 3": {"energy_over_the_lowest_site_eV": 0.0, "place": "0.2 Å from a bridge", "nearest_neighbours_A": "1 Mo at 2.39, 1 Mo at 2.40, 1 Mo at 2.62", "height_over_the_clean_slab's_outermost_atom_A": 1.77, "most_displaced_atom_of_the_slab": "Mo, by 0.69 Å", "adatom's_Bader_charge_e": -0.01, "adatom's_Hirshfeld_moment_muB": 0.0, "change_in_the_work_function_eV": -0.58, "atoms_around_the_adatom_A": "Mo 0.00 0.00 0.00; Mo -1.09 1.12 -1.81; Mo 0.77 -1.32 -1.85; Mo 1.67 1.08 -1.70; Mo -1.93 -1.24 -1.73; Mo -0.12 3.44 -1.79; Mo -0.97 -3.58 -1.78; Mo 3.49 -1.23 -1.83; Mo 0.15 0.00 -4.13"}}, "clean_surface": {"work_function_eV": {"r²SCAN+rVV10": 5.18, "PBEsol": 5.07, "RPBE": 4.79}, "top_layer's_d_band_centre_from_the_Fermi_level_eV": {"r²SCAN+rVV10": {"Mo": -0.12}}}, "free_atom": {"moment_muB": {"r²SCAN+rVV10": 6.0, "PBEsol": 6.0, "RPBE": 6.0}}, "notes_on_the_results": {"doubts": ["At the lowest site one of the slab's atoms has moved by 1.1 Å, so the adatom is partly embedded or the surface has buckled under it.", "At the other site 2 an atom far from the adatom has moved by 0.6 Å, so its energy probably depends on the cell's size.", "At the other site 3 an atom far from the adatom has moved by 0.6 Å, so its energy probably depends on the cell's size."]}, "run_times": ["r²SCAN+rVV10 relaxation of a bulk metal in the DFT code (2 atoms): 12 s on 8 vCPUs (AMD EPYC).", "r²SCAN+rVV10 relaxation of a clean slab (80 atoms): 664 s on 16 vCPUs (AMD EPYC).", "search for sites and paths on the learned potential PET-MAD-S v1.6.0 (81 atoms): 6,426 s on 8 vCPUs (AMD EPYC).", "r²SCAN+rVV10 single points that steer the search in the DFT code, 59 runs (81 atoms): 47 to 2,048 s each on 16 vCPUs (AMD EPYC, AMD EPYC 9755, Intel Xeon, Intel Xeon 6975P-C).", "search for sites and paths on the learned potential PET-OMAD-S v1.0.0, corrected to the DFT points so far, 29 runs (81 atoms): 890 to 5,070 s each on 16 vCPUs (AMD EPYC, Intel Xeon).", "r²SCAN+rVV10 points that settle a minimum, and its search for lower states, in the DFT code, 17 runs (81 atoms): 862 to 4,169 s each on 16 vCPUs (AMD EPYC, AMD EPYC 9755, Intel Xeon, Intel Xeon 6975P-C, Intel Xeon Platinum 8488C).", "r²SCAN+rVV10 points that settle a saddle, and its search for lower states, in the DFT code, 43 runs (81 atoms): 156 to 2,671 s each on 16 vCPUs (AMD EPYC, AMD EPYC 9755, Intel Xeon, Intel Xeon 6975P-C).", "r²SCAN+rVV10 single point of a clean slab, with the search for lower states, in the DFT code (80 atoms): 643 s on 16 vCPUs (AMD EPYC).", "r²SCAN+rVV10 states of a free atom in the DFT code (1 atoms): 25 s on 8 vCPUs (AMD EPYC).", "PBEsol relaxation of a bulk metal in the DFT code (2 atoms): 8 s on 8 vCPUs (AMD EPYC).", "PBEsol relaxation of a clean slab, 2 runs (80 atoms): 49 to 281 s each on 16 vCPUs (AMD EPYC).", "PBEsol single point of a clean slab, with the search for lower states, in the DFT code (80 atoms): 329 s on 16 vCPUs (Intel Xeon).", "PBEsol states of a free atom in the DFT code (1 atoms): 10 s on 8 vCPUs (AMD EPYC).", "PBEsol points that settle a saddle, and its search for lower states, in the DFT code, 5 runs (81 atoms): 553 to 979 s each on 16 vCPUs (Intel Xeon).", "PBEsol points that settle a minimum, and its search for lower states, in the DFT code, 3 runs (81 atoms): 336 to 600 s each on 16 vCPUs (AMD EPYC).", "RPBE relaxation of a bulk metal in the DFT code (2 atoms): 8 s on 8 vCPUs (AMD EPYC).", "RPBE relaxation of a clean slab, 2 runs (80 atoms): 49 to 347 s each on 16 vCPUs (AMD EPYC).", "RPBE single point of a clean slab, with the search for lower states, in the DFT code (80 atoms): 606 s on 16 vCPUs (Intel Xeon).", "RPBE states of a free atom in the DFT code (1 atoms): 9 s on 8 vCPUs (AMD EPYC).", "RPBE points that settle a saddle, and its search for lower states, in the DFT code, 5 runs (81 atoms): 449 to 741 s each on 16 vCPUs (AMD EPYC, Intel Xeon).", "RPBE points that settle a minimum, and its search for lower states, in the DFT code, 3 runs (81 atoms): 386 to 454 s each on 16 vCPUs (AMD EPYC).", "r²SCAN+rVV10 single points that steer the search in the DFT code, 9 runs (81 atoms): 9 to 21 s each on one H100.", "r²SCAN+rVV10 points that settle a minimum, and its search for lower states, in the DFT code, 10 runs (81 atoms): 53 to 84 s each on one H100.", "r²SCAN+rVV10 points that settle a saddle, and its search for lower states, in the DFT code, 15 runs (81 atoms): 57 to 101 s each on one H100.", "PBEsol points that settle a saddle, and its search for lower states, in the DFT code, 4 runs (81 atoms): 41 to 75 s each on one H100.", "PBEsol points that settle a minimum, and its search for lower states, in the DFT code (81 atoms): 41 s on one H100.", "RPBE points that settle a saddle, and its search for lower states, in the DFT code, 4 runs (81 atoms): 43 to 66 s each on one H100.", "RPBE points that settle a minimum, and its search for lower states, in the DFT code (81 atoms): 40 s on one H100.", "r²SCAN+rVV10 relaxation of a clean slab (80 atoms): 15 s on one H100.", "r²SCAN+rVV10 single point of a clean slab, with the search for lower states, in the DFT code (80 atoms): 31 s on one H100.", "PBEsol relaxation of a clean slab (80 atoms): 12 s on one H100.", "PBEsol single point of a clean slab, with the search for lower states, in the DFT code (80 atoms): 28 s on one H100.", "RPBE relaxation of a clean slab (80 atoms): 11 s on one H100.", "RPBE single point of a clean slab, with the search for lower states, in the DFT code (80 atoms): 21 s on one H100."]}